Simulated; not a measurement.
{"formula": "Sr2MgWO6", "space_group": "I4/m", "property": "point defect", "of": {"defect": "W vacancy"}, "method": {"name": "r²SCAN supercell at one k-point, searched from several starting structures in PBEsol, relaxed in VASP, given its energies by single points in our DFT code, corrected for its size, and set against HSE06's band edges", "program": "VASP 6.6.1 for the supercells' structures, with our DFT code for their energies, our DFT code for the band edges and the permittivity, and pydefect 0.10.1 for the correction", "known_error": "This sort of defect wasn't checked systematically, but donors' levels deeper than 0.1 eV were 0.4 eV from measured ones on average, and anion vacancies' 0.6 eV, and localised holes were up to 0.8 eV too deep; formation energies were 0.5 eV off for Schottky and Frenkel pairs, nearly all in halides, and a like calculation of neutral oxygen vacancies was 0.8 eV off. All those tests but the oxygen vacancies' had VASP's energies for the supercells, and not our DFT code's. The cells weren't relaxed again in our DFT code, which would usually change the energies only slightly."}, "notes": ["Charges from +4 to −6 were calculated, in a supercell of 60 atoms whose images lie 9.7 Å apart. There, at one mean-value k-point, away from Γ, VASP relaxed 89 defect structures with PBEsol, and then, with r²SCAN, the best at each charge that the defect held. A relaxation stops, often at its first step in the second functional, once it is predicted to gain under 4 meV more in the first or 8 meV in the second, and that gain is counted. One that runs out of steps may have up to 50 meV left. The size correction (after Kumagai and Oba) uses a static permittivity of 19 to 22 by axis.", "The remaining notes are on the crystal's structure and ground state.", "In a wide-gap oxide of Ti, V, Nb, Ta, Mo or W, the gap in r²SCAN is typically 0 to 15% below the measured edge of absorption, by our tests."], "structure": {"cell": {"a": 5.57, "c": 7.971}, "sites": [["Sr", "4d", 0, 0.5, 0.25], ["Mg", "2a", 0, 0, 0], ["W", "2b", 0, 0, 0.5], ["O", "4e", 0, 0, 0.259], ["O", "8h", 0.2238, 0.2946, 0]], "relaxed_in": "r²SCAN", "starting_structure": "a calculated one from the Materials Project"}, "values": {"host_band_gap_eV": 4.46, "stable_charges": null, "transition_levels": [{"charges": "+4/+3", "above_valence_band_eV": 0.52, "below_conduction_band_eV": 3.93}, {"charges": "+3/+2", "above_valence_band_eV": 1.38, "below_conduction_band_eV": 3.08}, {"charges": "+2/+1", "above_valence_band_eV": 2.06, "below_conduction_band_eV": 2.4}, {"charges": "+1/0", "above_valence_band_eV": null, "below_conduction_band_eV": null}, {"charges": "0/-2", "above_valence_band_eV": null, "below_conduction_band_eV": null}, {"charges": "-2/-5", "above_valence_band_eV": null, "below_conduction_band_eV": null}, {"charges": "-5/-6", "above_valence_band_eV": 2.87, "below_conduction_band_eV": 1.59, "kind": "hole localised at the defect"}], "formation_energy_with_fermi_level_at_valence_band_top_eV": {"+4": 1.16, "+3": 1.69, "+2": 3.06, "+1": 5.12, "0": null, "-1": 9.4, "-2": 11.49, "-3": null, "-4": null, "-5": null, "-6": null}, "formation_energy_with_fermi_level_in_mid_gap_eV": null, "growth_for_these_energies": {"favours_the_defect": "most", "chemical_potentials_from_elements_at_0_K_eV": {"W": -9.04}, "in_equilibrium_with": ["O₂ gas at 1000 K and 1 bar", "solid MgO from the Materials Project", "solid SrO from the Materials Project"]}, "opposite_growth": {"chemical_potentials_from_elements_at_0_K_eV": {"W": 0.0}, "in_equilibrium_with": ["elemental W"], "adds_to_formation_energy_eV": 9.04}, "unpaired_electrons": {"+4": 2, "+3": 1, "+2": null, "+1": 1, "0": 0, "-2": 0, "-5": null, "-6": null}}, "ground_state": {"method": "r²SCAN", "program": "our DFT code", "energy_above_hull_meV_per_atom": 0, "magnetic_order": "none"}, "notes_on_the_results": {"notes": ["Aligned by the mean electrostatic potential, HSE06's valence-band top lies 0.74 eV below r²SCAN's, and its conduction-band bottom 0.38 eV above r²SCAN's, whose gap is 3.34 eV with the supercell's settings. These values leave out spin–orbit coupling, which narrows the ground state's gap by 0.02 eV. Unless it is said below, a deep level stays put while those edges move, so its depth changes by that edge's shift.", "The formation energies and levels are from single points in our DFT code with r²SCAN, at the same k-point, on the structures that VASP relaxed: the perfect cell's and the defect's at charges of +4, +3, +2, +1, 0, −1, −2, −3, −4, −5 and −6, and also as the trapped hole distorts it. The elements' energies are our DFT code's too, as the chemical potentials are. The structures, the spins, the orbitals that decide which states count and the relaxation that follows a capture are VASP's. So are r²SCAN's own gap and band edges above, and the energy by which the perfect crystal traps a carrier, which therefore compares only roughly with the energies here.", "At the level (−5/−6) the hole is localised on a single O (one with 1 Mg and 4 Sr neighbours). Its energy is taken from the orbital that it empties, in the distorted cell with that orbital filled, since r²SCAN would spread it out, and moves with the valence-band top from r²SCAN to HSE06.", "At a charge of −6, its 6 nearest O (at first 1.92 Å away) move about 0.25 Å outwards. At a charge of −2, one O atom nearby moves 1.5 Å towards the site, and then has 2 O at 1.46 to 1.49 Å. At a charge of +1, with one unpaired electron and 84% of the atoms' spin on three O, one O atom nearby moves 1.5 Å, and then has 2 O at 1.43 to 1.47 Å, while one other O atom moves 1.4 Å, and 5 atoms have between them formed 3 O–O bonds of 1.41 to 1.47 Å. At a charge of +2, with two unpaired electrons and 96% of the atoms' spin on six O, one O atom nearby moves 1.5 Å, and then has 1 O at 1.38 Å, while 2 other O atoms move 1.3 to 1.4 Å, and 6 atoms have between them formed 3 O–O bonds of 1.38 Å. At a charge of +3, with one unpaired electron and 95% of the atoms' spin on six O, one O atom nearby moves 1.8 Å, into the empty site, and then has 2 O at 1.41 Å, while one other O atom moves 1.8 Å, and 6 atoms have between them formed 4 O–O bonds of 1.41 Å. At a charge of −5 the defect has the localised hole. 67% of its orbital is on one O, with 8% on another O nearby. The first O's bond to Mg, of 1.91 Å, lengthens by 0.09 Å, and its 4 bonds to Sr, of 2.39 to 2.54 Å, lengthen by between 0.06 and 0.11 Å.", "At a charge of 0 it or the atoms near it can rearrange, but the best such structure that was found misses being stable by 0.18 eV where it comes nearest: one O atom nearby moves 1.5 Å, and then has 2 O at 1.46 to 1.49 Å, while one other O atom moves 1.0 Å, and 5 atoms have between them formed 3 O–O bonds of 1.46 to 1.52 Å.", "The following capture's numbers are only for information, and aren't settled, since the energy of one of its two charges isn't. At a charge of 0 the defect can capture a hole from the valence-band top, which frees 2.30 eV. The atoms then move, and give 1.25 eV to phonons, so the emission peaks at 1.04 eV. Of that relaxation, 0.42 eV is the correction for the cell's size, mostly for the ions' polarisation beyond it. The motion and its forces are only those within the cell. By the forces that set off that motion, the phonons' mean energy is 45 meV, and so the Huang–Rhys factor is 28. That makes the band 0.56 eV wide at half its height in the cold, and 0.67 eV at 300 K. The two states' parabolas cross 0.22 eV up, which is the classical barrier to capture without light. Any error in HSE06's gap passes into these energies. This capture is at the level (+1/0), 2.30 eV above the valence-band top and 2.16 eV below the conduction-band bottom. That isn't among the levels above, since the state at a charge of 0 misses being stable by 0.18 eV where it comes nearest. In that state, one O atom nearby moves 1.5 Å, and then has 2 O at 1.46 to 1.49 Å, while one other O atom moves 1.0 Å, and 5 atoms have between them formed 3 O–O bonds of 1.46 to 1.52 Å.", "At a charge of +4, 0 and −5 at least one starting structure didn't settle, or rearranged the whole cell, and is left out. At a charge of −4 or above, the vacancy's holes can bond the anions around it in many ways. So further starting structures brought those anions together, or moved one towards the empty site. The most promising new structures, if any, were also relaxed in r²SCAN, and count where it finds them clearly lower. A still lower one isn't ruled out. The spin isn't settled, since with no unpaired electrons the charge of +2 lies only about 0.03 eV higher than with two. At a charge of −6 the correction for the cell's size is 5.7 eV. It takes the charge as a point, and hasn't been tested here at so high a charge, so what rests on that state is less sure than usual.", "The closed shell at a charge of 0 came out unstable beside a stable open one, from whose structure it wasn't started. So a lower form or spin of it may have been missed, and its energy and levels aren't settled. That charge may be the lowest in mid-gap, so the energy there isn't settled. With the Fermi level at the conduction-band bottom, Mg on W's site and a distant vacancy of Mg together may cost less, so there this vacancy may turn into such a pair. By this method a hole also traps itself in the perfect crystal, by 0.57 eV, so no more than the rest of its depth binds it to the defect.", "These numbers aren't settled, and are only for information. The charges that came out stable are +4, +3, +2, +1, −2, −5 and −6. With the Fermi level at the valence-band top, the formation energy came out at 7.42 eV at a charge of 0. Counted from the valence-band top, the runs put the level (+1/−2) at 2.12 eV. In mid-gap the formation energy came out at 7.04 eV.", "O₂ is taken as no richer than at 1000 K and 1 bar, and all else is at 0 K. With the Fermi level near enough to the conduction-band bottom its energy is below zero, so it would form until it had pushed the Fermi level back.", "The size correction reaches 5.8 eV, so the energy at a charge of −3, −4 and −6 is less sure. The level (+4/+3) lies inside r²SCAN's own valence band, and would leave the gap if it moved with that edge to HSE06's. By this method, the last hole at a charge of +4 is bound hardly more deeply, if at all, than one that traps itself in the perfect crystal, which gains 0.57 eV with its self-interaction avoided. So it may belong or pass to the host, and that charge may not be stable. Its structure at a charge of +4 isn't described here, and may differ by bonds that are broken or made. Each charge's spin was chosen at a k-point that splits degenerate levels, and in PBEsol unless another came close there, so a higher one may be the true one. Only the nearest neighbours are listed, so longer bonds may be left out. In such a compound of W, HSE06's gap may be too wide as well as too narrow, and the levels' depths err with it. The edges' error also passes into the formation energies of charged states, and of those with a shallow or localised carrier.", "Separate calculations, on this crystal or similar ones, suggest that, at a charge of −3, −4, −5 or −6, the vacancy may have a lower structure than this search found, in which an atom of another element has left its own site for the empty one. So the values that this is estimated to change most aren't given, and others may be off by some tenths of an eV. The other values and notes are for the structures that were found, which may persist behind a barrier that wasn't calculated."]}, "run_times": {"this_property": ["Our DFT code, HSE06 single point with band energies (10 atoms, 4×4×4 k-mesh, bands at 5 k-points): 20 s on 16 vCPUs (AMD EPYC).", "Our DFT code, r²SCAN single point with band energies, 2 runs (10 atoms, 6×6×6 k-mesh): 6 s (bands at 4 k-points) and 18 s (bands at 16 k-points) on 4 vCPUs.", "Our DFT code, r²SCAN DFPT Γ-point phonons, permittivity and Born charges with their ground state (10 atoms, 4×4×4 k-mesh, further k-points of its own for the field's response): 9 s on 16 vCPUs (AMD EPYC).", "pydefect, finite-size charge corrections, 107 runs: 1 to 4 s each on 4 vCPUs, summing to 4.5 min.", "Our DFT code, r²SCAN single point, 13 runs (1 k-point): from 12 s (59 atoms, charged cell) to 37 s (59 atoms, spin-polarised, charged cell) on 4 vCPUs (Intel Xeon), summing to 4.9 min.", "Its runs, timed or not, include those on the perfect crystal, and any on an element, but not those behind its hull of competing phases."]}}